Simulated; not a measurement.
{"formula": "TiPdGe", "space_group": "P6_3mc", "property": "relaxed structure and formation energy", "method": {"name": "r²SCAN", "program": "dft", "known_error": "On alloys and other crystals with few anions or none in our tests, it missed measured formation enthalpies by 0.05 eV per atom and volumes by 1.5% on average. Its competing phases and elements may have used any of our builds. Put on one zero, their energies agreed within 0.13 meV per atom in nine of ten, but about one magnetic run in fifty ended in another state."}, "notes": ["A learned potential took the relaxation's first steps, and DFT finished it. No distortion of lower symmetry was looked for, except any that an order of spins or orbitals brings, so the crystal may be unstable against one.", "The hull is built from a list of measured and predicted phases of these elements, in the same method. Most of those were relaxed by a learned potential and then loosely by DFT, which in a few left the potential's cell as it was.", "In our tests the cohesive energies of 22 transition metals missed by 0.4 eV per atom on average, and a compound carries its elements' errors in proportion.", "The states at the Fermi level are averaged over about 0.1 eV.", "The formation energy is relative to ω-Ti (lower in r²SCAN than its usual form), fcc Pd (ferromagnetic in r²SCAN, unlike the real metal; the moments lower that metal by about 10 meV per Pd atom) and diamond Ge."], "caution": "Some of these results are doubtful; see the notes after them.", "values": {"formation_energy_eV_per_atom": -0.658, "energy_above_hull_meV_per_atom": 76, "cohesive_energy_eV_per_atom": 4.88, "band_gap_eV": 0.0, "states_at_fermi_level_per_eV_per_atom": 0.22, "unenhanced_sommerfeld_coefficient_mJ_per_K2_per_mol_of_atoms": 0.53, "density_g_per_cm3": 7.89, "volume_Å3_per_atom": 15.92, "magnetic_order": "antiferromagnetic", "kind_of_order_is_decided_in_this_method": true, "net_moment_μB_per_formula_unit": 0.0, "dimensions_of_bonding": 3, "is_polar": true, "nearest_neighbours_Å": {"Pd–Ge": 2.49, "Ti–Pd": 2.69}, "neighbours": {"Ti": "6 Pd (3 at 2.69 and 3 at 3.12 Å), 6 Ge (3 at 2.79 and 3 at 2.99 Å) and 2 Ti at 3.12 Å", "Pd": "4 Ge (3 at 2.49 and 1 at 2.54 Å) and 6 Ti (3 at 2.69 and 3 at 3.12 Å)", "Ge": "4 Pd (3 at 2.49 and 1 at 2.54 Å) and 6 Ti (3 at 2.79 and 3 at 2.99 Å)"}, "shortest_distances_of_other_pairs_Å": {"Pd–Pd": 3.95, "Ge–Ge": 3.95}, "lowest_mixture_of_other_formulas": [{"formula": "Ti5Ge4", "space_group": "Pnma", "share_of_atoms": 0.522, "formation_energy_eV_per_atom": -0.737, "structure_is_from": "the Materials Project"}, {"formula": "Pd2Ge", "space_group": "P-62m", "share_of_atoms": 0.304, "formation_energy_eV_per_atom": -0.522, "structure_is_from": "the Materials Project"}, {"formula": "TiPd3", "space_group": "P6_3/mmc", "share_of_atoms": 0.174, "formation_energy_eV_per_atom": -0.658, "structure_is_from": "the Materials Project"}], "energy_above_that_mixture_meV_per_atom": -1}, "measured": ["Measured on TiGePd (P-62m): volume 15.52 Å³/atom (293 K, diffraction)."], "structure": {"cell": {"a": 4.202, "c": 6.245}, "sites": [["Ti", "2a", 0, 0, 0], ["Pd", "2b", "1/3", "2/3", 0.1868], ["Ge", "2b", "1/3", "2/3", 0.7795]], "relaxed_in": "r²SCAN", "before_relaxation": {"source": "a calculated one from the Open Quantum Materials Database", "space_group": "P6_3mc", "cell": {"a": 4.221, "c": 6.256}, "sites": [["Ti", "2a", 0, 0, 0], ["Pd", "2b", "1/3", "2/3", 0.1854], ["Ge", "2b", "1/3", "2/3", 0.7765]]}}, "notes_on_the_results": {"notes": ["The crystal lies 76 meV per atom above another structure of this formula, one from the Materials Project in space group Pnma. That structure has a formation energy of −0.735 eV per atom and 15.5 Å³ per atom, and is listed with 12 atoms in its primitive cell. On its own mesh of k-points, that structure's gap is zero in r²SCAN. The Materials Project or the COD lists a sample in that space group.", "Only some starts reach its moments, and DFT often gives such a metal moments that the real one lacks, so this one's may not be real.", "Its electrons could fill whole bands, but these overlap the next by at least 0.90 eV."]}, "run_times": {"relaxation_and_ground_state": ["The learned potential PET-MAD, first guess at the structure, which DFT may not use (6 atoms): 23 s on 4 vCPUs (Intel Xeon).", "r²SCAN single point, 11 runs: from 7 s (6 atoms, 486 k-points, light settings) to 76 s (12 atoms, 243 k-points, spin-polarised, light settings) on 4 vCPUs (Intel Xeon), summing to 4.3 min.", "r²SCAN single point, 5 runs (spin-polarised): from 19 s to 1.8 min (both of those: 12 atoms, 300 k-points, light settings) on 16 vCPUs (Intel Xeon), summing to 4.7 min.", "r²SCAN relaxation, 2 runs (6 atoms, 486 k-points): 18 s (6 steps) and 19 s (5 steps) on 4 vCPUs (Intel Xeon).", "r²SCAN relaxation (12 atoms, 210 k-points, spin-polarised, 5 steps): 19 s on 16 vCPUs (Intel Xeon).", "r²SCAN single point with band energies (12 atoms, 576 k-points, bands at 220 k-points, spin-polarised): 69 s on 16 vCPUs (Intel Xeon).", "Together these used 2.0 vCPU-hours."]}}